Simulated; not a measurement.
{"formula": "Y8Si3Te4S", "space_group": "R-3m", "property": "electric field gradients and quadrupole couplings", "method": {"name": "r²SCAN+rVV10", "program": "dft", "known_error": "In our tests on 74 crystals, 83 quadrupole couplings of various elements lay typically 10% from the measured ones, and within 25% four times in five, though small ones can be far off."}, "notes": ["The gradients are for atoms at rest. Vzz is the tensor's principal value of largest size. A coupling is the size of eQVzz/h, for the isotope's tabulated quadrupole moment Q (Stone, IAEA, INDC(NDS)-0833, 2021). A site's number counts its element's sites in the structure's order.", "Spin–orbit coupling is left out, which can move the gradients at and beside Te. In our tests it moved some heavy elements' by next to nothing, and Bi's in Bi₂Se₃ by over half."], "caution": "Some of these results are doubtful; see the notes after them.", "values": {"sites": {"Y1": {"Vzz_1e21_V_per_m2": 0.42, "asymmetry": 0.0}, "Y2": {"Vzz_1e21_V_per_m2": 4.87, "asymmetry": 0.24}, "Si": {"Vzz_1e21_V_per_m2": -0.26, "asymmetry": 0.9}, "Te1": {"Vzz_1e21_V_per_m2": 1.66, "asymmetry": 0.0}, "Te2": {"Vzz_1e21_V_per_m2": 4.96, "asymmetry": 0.45}, "S": {"Vzz_1e21_V_per_m2": 0.35, "asymmetry": 0.0, "Vzz_axis": "along c", "isotope": "33S", "quadrupole_coupling_size_MHz": 0.588, "highest_NQR_line_MHz": 0.294}}}, "structure": {"cell": {"a": 8.355, "c": 21.124}, "sites": [["Y", "6c", 0, 0, 0.24], ["Y", "18h", 0.1646, 0.8354, 0.0944], ["Si", "9d", 0.5, 0, 0.5], ["Te", "3a", 0, 0, 0], ["Te", "9e", 0.5, 0, 0], ["S", "3b", 0, 0, 0.5]], "relaxed_in": "r²SCAN+rVV10", "starting_structure": "a calculated one from the Alexandria database"}, "ground_state": {"method": "r²SCAN+rVV10", "program": "dft", "energy_above_hull_meV_per_atom": 5, "magnetic_order": "none"}, "notes_on_the_results": {"notes": ["By Löwdin's projections, S's p orbital along the axis of Vzz holds 1.61 electrons, and the two across it 1.59 each on average. These counts move charge from anions to cations, so they compare only between sites with like neighbours, and to about 0.03 electron. In our tests an imbalance of under 0.2 electron followed the gradient poorly.", "At Y1, Y2, Si, Te1 and Te2, a coarser mesh of k-points may change the gradient by up to a quarter, or by 0.04 × 10²¹ V/m² where it is small.", "Where the asymmetry is near 1, Vzz's sign and axis say little."]}, "run_times": {"this_property": ["r²SCAN+rVV10 single point with electric field gradients, 2 runs (16 atoms): 6 s (6×6×6 k-mesh) and 16 s (448 k-points) on 16 vCPUs (AMD EPYC).", "r²SCAN+rVV10 single point (16 atoms, 8×8×8 k-mesh): 27 s on 16 vCPUs (AMD EPYC).", "Together these used 13 vCPU-minutes."]}}